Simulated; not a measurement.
{"formula": "Ba6PN2F3", "space_group": "C2/m", "property": "effective masses", "method": {"name": "r²SCAN+rVV10 without spin–orbit coupling or phonons, as the bare bands' conductivity masses, averaged over each edge's carriers at 300 K", "program": "The DFT code and BoltzTraP2 26.3.1", "known_error": "We have no test on bands as narrow as its holes', whose masses depend strongly on the functional, and whose real carriers often hop as small polarons, while in our tests the electrons' masses of 12 semiconductors were 8% off HSE06's."}, "notes": ["A carrier's mass is the harmonic mean over directions.", "The distance to the next band is the least at one k-point, among the states within 0.1 eV of the edge.", "Coordinates of k are in the reciprocal axes of the conventional cell.", "The remaining notes are on the crystal's structure and ground state.", "The gap in r²SCAN+rVV10 is typically 20 to 30% too narrow, by our tests."], "structure": {"cell": {"a": 7.175, "b": 12.469, "c": 7.025, "beta": 110.8}, "sites": [["Ba", "4i", 0.281, 0, 0.7531], ["Ba", "8j", 0.2325, 0.3162, 0.7658], ["P", "2a", 0, 0, 0], ["N", "4g", 0, 0.3313, 0], ["F", "2d", 0, 0.5, 0.5], ["F", "4h", 0, 0.1622, 0.5]], "relaxed_in": "r²SCAN+rVV10", "starting_structure": "a calculated one from the Alexandria database"}, "values": {"electron_mass_mₑ": 0.63, "electron_masses_by_direction_mₑ": {"at 15° from c": 0.58, "at 15° from the normal to the bc plane": 0.64, "along b": 0.68}, "electron_density_of_states_mass_mₑ": 1.5, "effective_density_of_conduction_states_at_300_K_per_cm3": 4.6e+19, "conduction_bottom_at": "zone-boundary point k = (0.5, 0.5, −0.5)", "distance_to_the_next_conduction_band_eV": 0.36, "hole_mass_mₑ": 6.3, "hole_masses_by_direction_mₑ": {"along a": 3.5, "along b": 7.5, "normal to the ab plane": 17}, "hole_density_of_states_mass_mₑ": 7.8, "effective_density_of_valence_states_at_300_K_per_cm3": 5.4e+20, "valence_top_at": "zone-boundary point k = (0, 1, 0)", "distance_to_the_next_valence_band_eV": 0.02}, "ground_state": {"method": "r²SCAN+rVV10", "program": "dft", "energy_above_hull_meV_per_atom": 61, "magnetic_order": "none"}, "notes_on_the_results": {"notes": ["The conduction band comes within 0.02 eV of its bottom at the zone-boundary point k = (0, 1, 0) too."]}, "run_times": {"this_property": ["r²SCAN+rVV10 single point with band energies, 5 runs (12 atoms, 36 k-points): from 9 s (bands at 63 k-points) to 17 s (bands at 320 k-points) on 16 vCPUs (AMD EPYC), summing to 67 s.", "BoltzTraP2, band interpolation and Boltzmann transport (12 atoms, 9 bands, 579 irreducible k-points): 8 s on 4 vCPUs (AMD EPYC).", "Together these used 18 vCPU-minutes."]}}